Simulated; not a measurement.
{"formula": "ZnWO4", "space_group": "P2/c", "property": "relaxed structure and ground state", "method": {"name": "PBE0", "program": "dft", "in_general": "The crystal is relaxed with density functional theory in a plane-wave PAW code, using PBE0, a hybrid functional with a quarter of exact exchange, with spin. DFT starts from a learned potential's guess (PET-MAD or PET-OMat) where that lies near the starting structure, and from the starting structure too where the guess goes far. A few collinear magnetic orders are tried wherever a moment survives, and the relaxation keeps the starting symmetry unless such an order lowers it. All this is at 0 K, for perfectly ordered crystals, without zero-point energy, spin–orbit coupling, a Hubbard U or long-range dispersion forces. Here r²SCAN relaxes each crystal first and searches its magnetic orders. PBE0 then relaxes it again on a coarser k-mesh, and its energy is corrected to the usual mesh by the change that r²SCAN shows between the two. In HSE06, where we tested it, that leaves an error of about 2 meV per atom in an insulator, and up to 20 in a metal. Where both functionals give a crystal no moments and a gap of over 0.15 eV, and r²SCAN shows that the coarser mesh displaces its structure, that is corrected in the same way."}, "values": {"volume_Å3_per_atom": 11.03, "density_g_per_cm3": 7.86, "formation_energy_eV_per_atom": -1.969, "band_gap_eV": 5.28, "least_direct_gap_eV": 5.31, "magnetic_order": "none"}, "structure": {"cell": {"a": 4.695, "b": 5.747, "c": 4.908, "beta": 90.8}, "sites": [["Zn", "2e", 0, 0.1835, 0.25], ["W", "2f", 0.5, 0.6822, 0.25], ["O", "4g", 0.2456, 0.1269, 0.5979], ["O", "4g", 0.2857, 0.3947, 0.0622]], "relaxed_in": "PBE0", "starting_structure": "a measured one from the Crystallography Open Database", "before_relaxation": {"space_group": "P2/c", "cell": {"a": 4.699, "b": 5.729, "c": 4.937, "beta": 90.61}, "sites": [["Zn", "2e", 0, 0.184, 0.25], ["W", "2f", 0.5, 0.6826, 0.25], ["O", "4g", 0.2435, 0.1223, 0.6004], ["O", "4g", 0.2831, 0.3949, 0.0637]]}}, "measured": ["Measured at 293 K: a = 4.699 Å, b = 5.729 Å, c = 4.937 Å and β = 90.61° (Acta Chemica Scandinavica, 1999; COD 1520641). The relaxed volume is 0.4% smaller. In the measured cell, the relaxed fractional coordinates put every atom within 0.04 Å of its measured place."], "notes_on_the_results": {"notes": ["Relaxed ZnWO₄: space group P2/c, 12 atoms in the primitive cell, 11.03 Å³ per atom, 7.86 g/cm³", "Neighbours: Zn has 6 O (2 at 2.04, 2 at 2.07 and 2 at 2.26 Å) [ZnO₆ octahedron, uneven bonds, angles 76 to 107°]. W has 6 O (2 at 1.78, 2 at 1.90 and 2 at 2.14 Å) [WO₆ octahedron, uneven bonds, angles 74 to 104°]. O1 has 1 W at 1.78 Å and 2 Zn at 2.07 and 2.26 Å. O2 has 2 W at 1.90 and 2.14 Å and 1 Zn at 2.04 Å. The shortest W–W distance is 3.23 Å, Zn–Zn 3.24 Å and Zn–W 3.46 Å.", "Formation energy: −1.969 eV per atom, from hcp Zn (space group P6_3/mmc), bcc W (space group Im-3m) and O₂ molecules.", "Magnetism: no moments.", "r²SCAN had relaxed the crystal to 10.96 Å³ per atom.", "Band gap (PBE0): 5.28 eV, indirect, from a point near k = (0.01, 0.17, −0.28) to the zone-boundary point k = (0, 0.5, 0). The least direct gap is 5.31 eV, at the zone-boundary point k = (0, 0.5, 0). On this structure r²SCAN's gap is 3.41 eV, and its least direct gap is 3.45 eV. Here k is in the reciprocal axes of the conventional cell."]}, "run_times": {"this_calculation": ["r²SCAN single point, 4 runs (12 atoms): from 3 s (36 k-points) to 16 s (72 k-points, spin-polarised) on 4 vCPUs (Intel Xeon), summing to 44 s.", "r²SCAN relaxation (12 atoms, 72 k-points, 8 steps): 29 s on 4 vCPUs (Intel Xeon).", "PBE0 relaxation (12 atoms, 36 k-points, 7 steps): 4.3 min on 16 vCPUs (Intel Xeon).", "r²SCAN single point with band energies (12 atoms, 72 k-points, bands at 139 k-points): 7 s on 16 vCPUs (Intel Xeon).", "r²SCAN single point with band energies, 2 runs (12 atoms, 72 k-points): 21 s (bands at 15 k-points) and 27 s (bands at 49 k-points) on 4 vCPUs (Intel Xeon).", "PBE0 single point with band energies (12 atoms, 48 k-points, bands at 5 k-points): 36 s on 16 vCPUs (Intel Xeon).", "Together these used 88 vCPU-minutes."]}}